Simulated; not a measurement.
{"kind": "the pinning of a ferroelectric domain wall by a point defect", "material": "HfO₂", "phase": "the polar orthorhombic phase (Pca2₁), with its long axis a, its polar and spacer layers of oxygen stacked along b, and its polar axis c. Its non-polar parent is taken as the cubic fluorite", "condition": "on its own relaxed lattice", "wall": "180° wall on (010), with the tetragonal pattern kept and the polar layers in register", "domains": "B is A under the operation (−a,b,−c) about a cation's site of the cubic fluorite. The tetragonal pattern is the oxygen columns' alternating shift along a.", "route": "As the wall moves, each oxygen stays within its own tetrahedron of cations.", "defect": "Si in place of Hf paired with a vacancy of O, neutral", "site": "at (0, 0, 0) and (0.25, −0.25, 0.25) of the non-polar parent's cell. The oxygen's site has 3 cation neighbours in A and 3 in B", "method": "Plane-wave PAW DFT at 0 K, with no applied field and no zero-point energy, in our DFT code, whose builds are named with the runs below. The main method is r²SCAN+rVV10, on whose forces the structures were relaxed. The periodic cell has 216 sites and two walls, and is 45 Å long. Its vectors are held at the clean cell's, midway through a step. The defect repeats every 7.3 Å along the wall, one to 53 Å², and every energy is for that area. One wall was put at 4 places, 5.0 Å apart. At each, the defect began on its own site, wherever the switching had carried that, and its diffusion wasn't searched. Deep in a domain the defect lies 13.2 Å or more from either wall. Each time DFT relaxed it, the learned potential PET-MAD then relaxed 11 shaken copies, and DFT tried the lowest other forms that it found, and those from the wall's other places, if any. PET-MAD also relaxed up to 22 starts each time with one nearby oxygen moved by about 1 Å. DFT tried up to three low forms from those, and any like forms from the other places, short of a hop, which lowered 2 of the 6 structures, by up to 0.12 eV. Switching carries one part of the defect along, and a wall that leaves it behind wasn't calculated. A wall's stated distance leaves out any slide or lean of under a fifth of a step. At its lowest place, the host's moves and any empty site count from a clean cell whose wall lies only about there, which can shift them by 0.1 Å or more. A climbing elastic band joins each place to the next. It began on the clean wall's path, and on another too where PET-MAD found a lower one from other orders of the moving rows. The values in r²SCAN, PBEsol, LDA and HSE06 are single points on the main method's structures, stretched to each one's own lattice, which tend to agree better than separate relaxations would. At this wall the LDA can favour the form halfway through a step, where it usually has no point. So its barriers, which count from a band's ends, can lie far under its highest climbs, as they did by 21 to 69% in three alloys that are rich in Zr. Our DFT code's energies are on a shifted 2×2×1 k-mesh, at a cutoff of 540 eV (510 in HSE06). Its search for lower electronic states was on for each of those points. They began as closed shells, and all of the main method's were also tested with spin.", "numerical_checks": "For 55 cases in AlN, GaN and ZnO, a cell of 1.5 or 2 times the area, with longer columns, changed 54 bindings by 0.012 eV on average (7% of their mean size, and 0.15 eV at most, though some under 0.04 eV rose by half or more), and one by 0.22 eV, or 46% (GaN's N vacancy with a charge of +3, which took another form in the wider cell). But the barrier through the defect, less the clean wall's, fell in 46 of the 47 that have one, on average by about 100% of its mean size, and in nine enough to change its sign. For three defects in PbTiO₃, at 2.25 times the area, those two changes were 27% and 87%. For six at HfO₂'s Pbca wall, at twice the area, they were 7% and 104%, and for a charged vacancy the second changed sign. At another of HfO₂'s (010) walls three bindings fell by 8 to 38%, most for a charged vacancy that had held the wall partway through a step. So barriers, and such bindings, hold only for the cell that is named. Other walls of fluorites, and the niobates, hadn't been compared so. In 16 cases VASP's bindings on the same structures differed by 4% on average. Three times as many shaken copies changed none of 15 defects in AlN, HfO₂ and PbTiO₃ by over 1 meV, but shakes can miss a lower form altogether. Only fluorites can have had such starts, and the method says if they did. ", "series": ["The 180° wall on (010), with the tetragonal pattern kept and the polar layers in register, moving so that each oxygen stays within its own tetrahedron of cations, in HfO₂, on its own relaxed lattice, with a defect at (0, 0, 0) and (0.25, −0.25, 0.25) of the non-polar parent's cell, in a supercell of 216 sites, changing the defect", "The 180° wall on (010), with the tetragonal pattern kept and the polar layers in register, moving so that each oxygen stays within its own tetrahedron of cations, with Si in place of a cation paired with a vacancy of O, neutral, at (0, 0, 0) and (0.25, −0.25, 0.25) of the non-polar parent's cell, in a supercell of 216 sites, changing the crystal"], "lab_check": "No measured wall energy, barrier or binding energy was found for HfO₂ or ZrO₂, so these values are unchecked. Of the first twelve 180° walls calculated in Hf₀.₅Zr₀.₅O₂, the main method's lowest is the one that is locally Pbca, which is the one that has been imaged (PMC8814215). That is a weak test, since earlier calculations agree. A preprint's line scans find more La at two of HfO₂'s walls than in the domains (arXiv:2603.15041), and our mark, set beforehand, was that La paired with a vacancy binds by over 0.05 eV at more than half of the walls. It does so at four of the six that were calculated, one of them by only 0.07 eV, and the other two give no binding, since the vacancy hops. That too is weak, as it tests only a sign, and our rule for telling a hop was settled after those runs.", "doubts": ["Some of these results are doubtful; see the notes after them."], "frame": "The wall lies in the xy plane, with the domain A above it and B below, and a step moves it upwards, so that B grows. From the non-polar parent, A's cations are shifted against its anions towards +x, and B's towards −x, and at a 90° wall both towards +z as well. A row is a line of atoms along x.", "meanings": "The binding energy is how far the lowest of the wall's places lies below the defect deep in the domain that it prefers. It's about zero or negative for a defect that repels the wall. It's counted from the named site, and another may be far lower even in a domain. The highest climb is the largest rise from any place to a later one as the wall passes, where steps beyond those calculated are taken to have the clean barrier.", "binding_energy_eV": {"r²SCAN+rVV10": 0.868, "r²SCAN": 0.78, "PBEsol": 0.796, "LDA": 0.89, "HSE06": 0.76}, "energy_deep_in_B_less_that_deep_in_A_eV": {"r²SCAN+rVV10": 0.405, "r²SCAN": 0.405, "PBEsol": 0.39, "LDA": 0.406, "HSE06": 0.384}, "clean_wall's_barrier_eV": {"r²SCAN+rVV10": 0.264, "r²SCAN": 0.282, "PBEsol": 0.234, "LDA": 0.191, "HSE06": 0.254}, "highest_climb_to_pass_the_defect_upwards_and_downwards_eV": {"r²SCAN+rVV10": [1.536, 1.243], "r²SCAN": [1.468, 1.208], "PBEsol": [1.42, 1.03], "LDA": [1.487, 1.081], "HSE06": [1.398, 1.212]}, "as_the_wall_passes": {"states": ["defect deep in A", "wall 8.2 Å below the pair's middle", "top of band 1", "wall 3.1 Å below the pair's middle", "top of band 2", "wall 2.6 Å below the pair's middle", "defect deep in B"], "energies_eV": {"r²SCAN+rVV10": [0.0, 0.119, 0.376, 0.014, 0.207, -0.868, 0.405], "r²SCAN": [0.0, 0.153, 0.428, 0.041, 0.277, -0.78, 0.405], "PBEsol": [0.0, -0.038, 0.198, -0.085, 0.09, -0.796, 0.39], "LDA": [0.0, -0.024, 0.173, -0.056, 0.076, -0.89, 0.406], "HSE06": [0.0, 0.202, 0.452, 0.076, 0.328, -0.76, 0.384]}}, "in_r²SCAN+rVV10": {"clean_wall_energy_mJ_per_m2": 420, "single_domain": {"lattice_Å": {"a": 5.231, "b": 5.018, "c": 5.043}, "change_of_polarisation_as_the_wall_passes_by_Berry_phases_µC_per_cm2": 108.0}, "deep_in_A": {"Si in place of Hf": {"distances_to_the_nearest_counter_ions_Å": [1.67, 1.68, 1.68, 1.69, 2.6, 2.62, 2.84, 3.58], "Bader_charge": 3.3}, "a vacancy of O": {"distances_of_the_nearest_counter_ions_from_the_empty_site_Å": [1.86, 1.88, 2.26, 3.2]}, "from_the_first_part_to_the_second_Å": [0.73, 1.97, -0.84], "furthest_move_of_a_host_atom": "O, by 0.75 Å"}, "deep_in_B": {"Si in place of Hf": {"distances_to_the_nearest_counter_ions_Å": [1.67, 1.67, 1.69, 1.69, 2.59, 2.62, 2.69, 3.56], "Bader_charge": 3.3}, "a vacancy of O": {"distances_of_the_nearest_counter_ions_from_the_empty_site_Å": [1.74, 2.05, 2.14, 3.04]}, "from_the_first_part_to_the_second_Å": [1.86, -1.6], "furthest_move_of_a_host_atom": "O, by 0.92 Å"}, "at_the_lowest_of_the_wall's_places": {"Si in place of Hf": {"distances_to_the_nearest_counter_ions_Å": [1.67, 1.68, 1.68, 1.69, 2.6, 2.67, 2.74, 3.57], "Bader_charge": 3.3}, "from_the_first_part_to_the_second_Å": [1.15, 1.63, -1.14], "furthest_move_of_a_host_atom": "O, by 0.59 Å"}}, "from_the_last_filled_level_to_the_first_empty_one_on_the_k-mesh_deep_in_A_deep_in_B_and_at_the_lowest_place_eV": {"r²SCAN+rVV10": [1.59, 1.84, 1.82], "HSE06": [2.25, 2.53, 2.51], "with_the_walls_and_no_defect": {"r²SCAN+rVV10": 4.94, "HSE06": 6.09}}, "structure_in_r²SCAN+rVV10": {"about": "The atoms within 3.9 Å of the first-named part of the defect at the lowest of the wall's places, in Å from it.", "atoms": ["Si 0.000 0.000 0.000", "O 0.922 -0.850 -1.096", "O 1.087 0.909 0.900", "O -0.974 -0.884 1.044", "O -1.071 0.878 -0.964", "O 1.448 -1.657 1.378", "O -1.385 1.605 1.621", "O -1.553 -1.751 -1.431", "Hf 2.408 -0.053 2.426", "Hf 2.356 2.474 -0.133", "Hf 2.407 -0.055 -2.428", "Hf -0.069 -2.457 2.448", "Hf -2.462 -0.073 2.448", "Hf -2.461 2.499 0.158", "Hf 0.028 2.553 -2.424", "Hf -2.521 -0.046 -2.457", "O 0.678 -0.606 3.454", "Hf -0.092 -2.696 -2.480", "Hf 2.582 -2.732 0.158", "Hf -2.688 -2.757 -0.133", "Hf -0.090 2.923 2.555"]}, "notes_on_the_results": {"doubts": ["Deep in A the defect shifted 1 of the rows beside it by over a third of a reversal.", "Deep in B the defect shifted 1 of the rows beside it by over a third of a reversal.", "At 2 of its places the flat wall was no minimum, and all or part of it moved with no barrier.", "The wall rested on only one side of the defect, so no band passes it, and the highest climb is only an estimate from the clean barrier."]}, "run_times": ["r²SCAN+rVV10 relaxation of the unit cell in our DFT code, with starts or steps proposed by the learned potential PET-MAD, and its Berry phases (12 atoms): 73 s on 8 vCPUs (AMD EPYC).", "r²SCAN+rVV10 relaxations and elastic bands of a clean wall in our DFT code, with starts or steps proposed by the learned potential PET-MAD (108 atoms): 2,751 s on 8 vCPUs (AMD EPYC).", "r²SCAN+rVV10 single points in our DFT code, with a search for lower electronic states (108 atoms): 905 s on 8 vCPUs (AMD EPYC).", "r²SCAN+rVV10 relaxations and elastic bands of the clean wall in the defect's cell, in our DFT code, with starts or steps proposed by the learned potential PET-MAD (216 atoms): 2,625 s on 32 vCPUs (AMD EPYC).", "r²SCAN+rVV10 relaxations of the defect with the wall at one place, in our DFT code, with starts or steps proposed by the learned potential PET-MAD, 6 runs (215 atoms): 697 to 2,984 s each on 16 vCPUs (AMD EPYC, Intel Xeon).", "r²SCAN+rVV10 relaxations in our DFT code, where the defect's forms at the wall's places differed, from each other's, 2 runs (215 atoms): 2,898 to 3,851 s each on 16 vCPUs (AMD EPYC, Intel Xeon).", "a search by the learned potential PET-MAD for forms of the defect with one anion moved far, and r²SCAN+rVV10 relaxations in our DFT code of any low ones, 6 runs (215 atoms): 1,016 to 2,891 s each on 16 vCPUs (AMD EPYC, Intel Xeon).", "r²SCAN+rVV10 elastic bands of one step of the wall, in our DFT code, with starts or steps proposed by the learned potential PET-MAD, 2 runs (215 atoms): 7,415 to 10,466 s each on 16 vCPUs (AMD EPYC, Intel Xeon).", "r²SCAN+rVV10 single points in our DFT code, with a search for lower electronic states, 2 runs (215 to 216 atoms): 1,195 to 12,707 s each on 16 vCPUs (AMD EPYC, Intel Xeon 6975P-C).", "r²SCAN relaxation of the unit cell in our DFT code, with starts or steps proposed by the learned potential PET-MAD, and its Berry phases (12 atoms): 61 s on 8 vCPUs (AMD EPYC).", "r²SCAN single points in our DFT code, with a search for lower electronic states, 2 runs (215 to 216 atoms): 1,281 to 3,929 s each on 16 vCPUs (AMD EPYC, Intel Xeon).", "PBEsol relaxation of the unit cell in our DFT code, with starts or steps proposed by the learned potential PET-MAD, and its Berry phases (12 atoms): 63 s on 8 vCPUs (AMD EPYC).", "PBEsol single points in our DFT code, with a search for lower electronic states, 2 runs (215 to 216 atoms): 302 to 866 s each on 16 vCPUs (AMD EPYC, Intel Xeon).", "LDA relaxation of the unit cell in our DFT code, with starts or steps proposed by the learned potential PET-MAD, and its Berry phases (12 atoms): 55 s on 8 vCPUs (AMD EPYC).", "LDA single points in our DFT code, with a search for lower electronic states, 2 runs (215 to 216 atoms): 310 to 1,054 s each on 16 vCPUs (AMD EPYC, Intel Xeon).", "HSE06 relaxation of the unit cell in our DFT code, with starts or steps proposed by the learned potential PET-MAD (12 atoms): 63 s on 8 vCPUs (AMD EPYC).", "HSE06 single points in our DFT code, with a search for lower electronic states (216 atoms): 168 s on one H200.", "HSE06 single points in our DFT code, with a search for lower electronic states (215 atoms): 10,455 s on 32 vCPUs (AMD EPYC)."]}